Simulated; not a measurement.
{"subject": "Diffusion of Ta along the coincidence interface of Rh(111) with O-terminated α-quartz SiO2(0001)", "series": ["Solutes and the host's own atoms diffusing along the coincidence interface of Rh(111) with O-terminated α-quartz SiO2(0001), in which the moving element changes", "Diffusion of Ta along interfaces of Rh (fcc), in which the liner or cap changes"], "method": "Plane-wave PAW r²SCAN, at a cutoff of 540 eV, with no spin–orbit coupling, zero-point energy, tunnelling or entropy. The periodic cell has 160 sites and one defect, 9.7 Å from its images. Its size is fixed, as are the atoms at its second interface, 14.8 Å away through the Rh and 11.1 Å on the other side. The perfect crystal's cell has 108 sites, and meshes that are about as dense. A learned potential proposed the defect's forms and the hops between them, some of several atoms at once, from 4.5 Å into the Rh, where heights are negative, to 1.0 Å beyond the interface. The guest wasn't tried on the sites of the SiO2 or inside that, where it may lie lower. An optimiser of ours then relaxed on r²SCAN's forces the forms that might be lowest, and the forms and saddles of the lowest routes, aiming at 0.03 eV/Å, on 6 k-points and with a Gaussian smearing of 0.25 eV. Those runs had no spin. It passed by those of the host's hops that the potential, corrected by the case's DFT results, put about 0.3 eV or more under their route's top. For some lesser hop it found only a path that stays under the route's top, and no saddle. Hops in which atoms pass from site to site in a ring round the cell were left out. Each relaxed hop was traced from end to end, in steps that move no atom by more than about 1 Å, so a short one may have no points but its ends and its top. No frequencies were calculated. Each energy is a single point on 28 k-points, with a search for lower electronic states, extrapolated from a smearing of 0.15 eV. There the program solves a few k-points and interpolates to the rest, and the search's trials take a coarser mesh. The other methods are such single points on r²SCAN's deciding structures, on 28 k-points, scaled to their own volume of Rh: PBEsol (510 eV, lengths × 0.9943) and RPBE (510 eV, lengths × 1.0142). Lengths, charges and moments are r²SCAN's. A route is a chain of hops that carries Ta on without end, at least partly along the named direction, and its migration barrier is its highest point over that defect's lowest form. A guest and its vacancy or extra atom travel together, within about half the cell's width, so routes on which they part are left out. Each activation energy counts from the lowest state in its own cell, so where the interface binds the mover it can have a higher one than the crystal and still carry more. An activation energy adds the cost of forming that defect from the lowest state of Ta in the same cell, with the host's atoms taken from or given to the perfect crystal.", "known_errors": "In random cases without a gap, a second search, twice as hard and on another potential, changed the easiest direction's value by 0.03 eV on average (2% of the mean value), and by over 0.1 eV in 4 of 32, and the other direction's by 0.02 eV on average (1% of the mean value), and by over 0.1 eV in 3 of 32. In tests, mostly of metals' grain boundaries, a new search in a cell of about twice the area changed the easiest direction's value by 0.15 eV on average (8% of the mean value), and by over 0.1 eV in 7 of 12, and the other direction's by 0.13 eV on average (6% of the mean value), and by over 0.1 eV in 3 of 11. One ordered boundary or interface at 0 K isn't a real one, which is more disordered and has many routes.", "lab_check": "This sort missed its lab check, of activation energies along wires' interfaces. Differences between liners or caps were off by 0.39 eV, or 128% of their measured size. Real liners and caps are often amorphous, and ours are crystals.", "clean_interface": {"method": "r²SCAN", "surface_cells_of_wire_and_partner": [13, 4], "angle_between_their_shortest_lattice_vectors_deg": 13.9, "wire_strain_percent": 0, "partner_principal_strains_percent": [-1.5, -1.5], "wire_thickness_A": 14.8, "partner_thickness_A": 11.1, "wire_atoms_in_a_full_layer": 13, "wire_atoms_added_at_the_interface": 1, "wires_outer_layers": [{"atoms": 1, "spacing_from_the_partners_first_layer_A": -0.61}, {"atoms": 13, "spacing_from_the_partners_first_layer_A": 1.71}], "pairs_across_the_interface": {"Rh-O": {"shortest_A": 1.97, "within_2.5_A": {"pairs_per_nm2": 20.9, "mean_A": 2.13}}, "Rh-Si": {"shortest_A": 2.73, "within_3.04_A": {"pairs_per_nm2": 3.7, "mean_A": 2.9}}}, "work_of_parting_one_layer_within_the_wire_J_m2": 4.72, "found_by": "learned potentials' searches over translations and the number of the wire's atoms, with the lowest forms relaxed in r²SCAN. The orientation and termination were chosen, and the interface was kept sharp."}, "doubts": ["Some of these results are doubtful; see the notes after them."], "in_the_perfect_crystal": [{"defect": "Ta on a site", "searched": {"PET-MAD": {"starts": 5, "forms": 1}, "r²SCAN": {"forms": 1}}, "forms": [{"form": "A", "Ta": {"neighbours_A": {"Rh": [2.69, 2.69, 2.69, 2.69, 2.69, 2.69, 2.69, 2.69, 2.69, 2.69, 2.69, 2.69]}, "next_atom_beyond_those_A": 3.8, "Voronoi_volume_A3": 13.7, "from_the_nearest_Rh_site_A": 0.0, "Bader_charge_e": 1.63}, "over_the_lowest_form_eV": {"r²SCAN": 0.0}}], "lowest_form_over_the_lowest_state_of_Ta_here_eV": {"r²SCAN": 0.0, "PBEsol": 0.0, "RPBE": 0.0}}, {"defect": "Ta in place of Rh, with one Rh vacancy", "searched": {"PET-MAD": {"starts": 20, "forms": 7, "paths": 21}, "r²SCAN": {"forms": 5, "paths": 2, "further_tops_looked_at": 3}}, "forms": [{"form": "A", "Ta": {"neighbours_A": {"Rh": [2.67, 2.67, 2.67, 2.67, 2.69, 2.69, 2.7, 2.7, 2.7, 2.71, 2.71, 2.74]}, "next_atom_beyond_those_A": 3.77, "Voronoi_volume_A3": 13.8, "from_the_nearest_Rh_site_A": 0.05, "Bader_charge_e": 1.63}, "emptiest_Rh_site_before_it_was_emptied": {"neighbours_A": {"Rh": [2.69, 2.69, 2.69, 2.69, 2.69, 2.69, 2.69, 2.69, 2.69, 2.69, 2.69, 2.69]}, "next_atom_beyond_those_A": 3.8, "Voronoi_volume_A3": 13.7}, "nearest_atom_to_that_site_now_A": 2.63, "Ta_to_that_A": 5.33, "over_the_lowest_form_eV": {"r²SCAN": 0.0}}, {"form": "B", "Ta": {"neighbours_A": {"Rh": [2.69, 2.69, 2.69, 2.69, 2.69, 2.69, 2.69, 2.69, 2.69, 2.69, 2.69, 2.69]}, "next_atom_beyond_those_A": 3.8, "Voronoi_volume_A3": 13.8, "from_the_nearest_Rh_site_A": 0.0, "Bader_charge_e": 1.63}, "emptiest_Rh_site_before_it_was_emptied": {"neighbours_A": {"Rh": [2.69, 2.69, 2.69, 2.69, 2.69, 2.69, 2.69, 2.69, 2.69, 2.69, 2.69, 2.69]}, "next_atom_beyond_those_A": 3.8, "Voronoi_volume_A3": 13.7}, "nearest_atom_to_that_site_now_A": 2.62, "Ta_to_that_A": 7.11, "over_the_lowest_form_eV": {"r²SCAN": 0.07}}, {"form": "C", "Ta": {"neighbours_A": {"Rh": [2.63, 2.63, 2.63, 2.63, 2.69, 2.69, 2.72, 2.72, 2.72, 2.72, 2.74]}, "next_atom_beyond_those_A": 3.7, "Voronoi_volume_A3": 14.8, "from_the_nearest_Rh_site_A": 0.08, "Bader_charge_e": 1.62}, "emptiest_Rh_site_before_it_was_emptied": {"neighbours_A": {"Rh": [2.69, 2.69, 2.69, 2.69, 2.69, 2.69, 2.69, 2.69, 2.69, 2.69, 2.69, 2.69]}, "next_atom_beyond_those_A": 3.8, "Voronoi_volume_A3": 13.7}, "nearest_atom_to_that_site_now_A": 2.6, "Ta_to_that_A": 2.6, "over_the_lowest_form_eV": {"r²SCAN": 0.15}}, {"form": "D", "Ta": {"neighbours_A": {"Rh": [2.68, 2.68, 2.68, 2.68, 2.69, 2.69, 2.69, 2.69, 2.69, 2.69, 2.71, 2.71]}, "next_atom_beyond_those_A": 3.79, "Voronoi_volume_A3": 13.8, "from_the_nearest_Rh_site_A": 0.0, "Bader_charge_e": 1.62}, "emptiest_Rh_site_before_it_was_emptied": {"neighbours_A": {"Rh": [2.69, 2.69, 2.69, 2.69, 2.69, 2.69, 2.69, 2.69, 2.69, 2.69, 2.69, 2.69]}, "next_atom_beyond_those_A": 3.8, "Voronoi_volume_A3": 13.7}, "nearest_atom_to_that_site_now_A": 2.64, "Ta_to_that_A": 4.65, "over_the_lowest_form_eV": {"r²SCAN": 0.18}}], "lowest_form_over_the_lowest_state_of_Ta_here_eV": {"r²SCAN": 1.7, "PBEsol": 1.94, "RPBE": 1.6}, "main_hops": [{"hop": 1, "between_forms": ["C", "C"], "atoms_that_move_A": [["Ta", 2.52]], "Ta_at_the_top": {"neighbours_A": {"Rh": [2.45, 2.45, 2.45, 2.45, 2.92, 2.92, 2.92, 2.93]}, "next_atom_beyond_those_A": 3.53, "Voronoi_volume_A3": 17.2, "Bader_charge_e": 1.61}, "top_over_its_two_ends_eV": {"r²SCAN": [1.72, 1.72]}, "top_over_the_lowest_form_eV": {"r²SCAN": 1.88}}, {"hop": 2, "between_forms": ["C", "D"], "atoms_that_move_A": [["Rh", 2.62]], "Rh_at_the_top": {"neighbours_A": {"Rh": [2.46, 2.47, 2.47, 2.47, 2.88, 2.89, 2.9, 2.93]}, "next_atom_beyond_those_A": 3.48, "Voronoi_volume_A3": 17.2, "Bader_charge_e": 0.06}, "top_over_its_two_ends_eV": {"r²SCAN": [1.86, 1.83]}, "top_over_the_lowest_form_eV": {"r²SCAN": 2.01}}], "lowest_route_in_any_direction": {"hops_in_a_repeat": 7, "repeat_A": 2.69, "highest_hop": 2, "migration_barrier_eV": {"r²SCAN": 2.01, "PBEsol": 2.12, "RPBE": 1.86}}}, {"defect": "Ta as an interstitial, or on a site beside an interstitial Rh atom", "not_calculated": "The learned potential put this defect's forms, and any routes that it found, over 1 eV above another's."}], "at_the_interface": [{"defect": "Ta on a site", "searched": {"PET-MAD": {"starts": 42, "forms": 27}, "r²SCAN": {"forms": 3}}, "forms": [{"form": "A", "Ta": {"height_A": 1.18, "neighbours_A": {"O": [1.89, 1.9, 2.0, 2.27], "Rh": [2.34]}, "next_atom_beyond_those_A": 2.9, "Voronoi_volume_A3": 11.2, "from_the_nearest_Rh_site_A": 0.46, "Bader_charge_e": 2.47}, "host_atoms_well_off_their_sites": 4, "over_the_lowest_form_eV": {"r²SCAN": 0.0}}, {"form": "B", "Ta": {"height_A": 1.18, "neighbours_A": {"O": [1.88, 1.89, 1.99, 2.25], "Rh": [2.34]}, "next_atom_beyond_those_A": 2.88, "Voronoi_volume_A3": 11.2, "from_the_nearest_Rh_site_A": 0.46, "Bader_charge_e": 2.48}, "host_atoms_well_off_their_sites": 3, "over_the_lowest_form_eV": {"r²SCAN": 0.09}}], "lowest_form_over_the_lowest_state_of_Ta_here_eV": {"r²SCAN": 0.0, "PBEsol": 0.0, "RPBE": 0.0}}, {"defect": "Ta in place of Rh, with one Rh vacancy", "searched": {"PET-MAD": {"starts": 292, "forms": 333, "paths": 287}, "r²SCAN": {"forms": 30, "paths": 19, "further_tops_looked_at": 7}}, "forms": [{"form": "A", "Ta": {"height_A": -0.45, "neighbours_A": {"O": [2.0, 2.03]}, "next_atom_beyond_those_A": 2.61, "Voronoi_volume_A3": 13.2, "from_the_nearest_Rh_site_A": 0.52, "Bader_charge_e": 2.04}, "emptiest_Rh_site_before_it_was_emptied": {"height_A": 1.38, "neighbours_A": {"O": [1.97, 2.06, 2.07, 2.1]}, "next_atom_beyond_those_A": 2.46, "Voronoi_volume_A3": 12.4}, "nearest_atom_to_that_site_now_A": 1.61, "Ta_to_that_A": 3.58, "over_the_lowest_form_eV": {"r²SCAN": 0.0}}, {"form": "B", "Ta": {"height_A": -0.53, "neighbours_A": {"O": [1.93, 2.03]}, "next_atom_beyond_those_A": 2.6, "Voronoi_volume_A3": 13.7, "from_the_nearest_Rh_site_A": 0.57, "Bader_charge_e": 2.08}, "emptiest_Rh_site_before_it_was_emptied": {"height_A": -0.93, "neighbours_A": {"O": [2.0]}, "next_atom_beyond_those_A": 2.62, "Voronoi_volume_A3": 13.0}, "nearest_atom_to_that_site_now_A": 2.05, "Ta_to_that_A": 2.33, "over_the_lowest_form_eV": {"r²SCAN": 0.8}}, {"form": "C", "Ta": {"height_A": -0.81, "neighbours_A": {"O": [1.88]}, "next_atom_beyond_those_A": 2.62, "Voronoi_volume_A3": 14.2, "from_the_nearest_Rh_site_A": 0.12, "Bader_charge_e": 1.88}, "emptiest_Rh_site_before_it_was_emptied": {"height_A": -0.91, "neighbours_A": {"O": [2.27], "Rh": [2.61, 2.64, 2.65, 2.65, 2.69, 2.7, 2.74, 2.77, 2.79]}, "next_atom_beyond_those_A": 3.1, "Voronoi_volume_A3": 14.9}, "nearest_atom_to_that_site_now_A": 2.54, "Ta_to_that_A": 2.72, "host_atoms_well_off_their_sites": 1, "over_the_lowest_form_eV": {"r²SCAN": 0.94}}, {"form": "D", "Ta": {"height_A": -0.66, "neighbours_A": {"O": [1.96, 2.1]}, "next_atom_beyond_those_A": 2.64, "Voronoi_volume_A3": 13.0, "from_the_nearest_Rh_site_A": 0.28, "Bader_charge_e": 2.01}, "emptiest_Rh_site_before_it_was_emptied": {"height_A": -0.92, "neighbours_A": {"O": [2.01]}, "next_atom_beyond_those_A": 2.61, "Voronoi_volume_A3": 13.8}, "nearest_atom_to_that_site_now_A": 1.73, "Ta_to_that_A": 2.65, "over_the_lowest_form_eV": {"r²SCAN": 1.13}}, {"form": "E", "Ta": {"height_A": -0.84, "neighbours_A": {"O": [1.89]}, "next_atom_beyond_those_A": 2.63, "Voronoi_volume_A3": 14.3, "from_the_nearest_Rh_site_A": 0.1, "Bader_charge_e": 1.87}, "emptiest_Rh_site_before_it_was_emptied": {"height_A": -0.92, "neighbours_A": {"O": [2.2], "Rh": [2.63, 2.65, 2.66, 2.66, 2.69, 2.69, 2.7, 2.73, 2.77]}, "next_atom_beyond_those_A": 3.08, "Voronoi_volume_A3": 14.3}, "nearest_atom_to_that_site_now_A": 2.1, "Ta_to_that_A": 2.7, "host_atoms_well_off_their_sites": 1, "over_the_lowest_form_eV": {"r²SCAN": 1.37}}], "main_hops": [{"hop": 1, "between_forms": ["E", "B"], "atoms_that_move_A": [["Ta", 2.31], ["O", 1.0]], "Ta_at_the_top": {"height_A": -0.6, "neighbours_A": {"O": [1.87]}, "next_atom_beyond_those_A": 2.38, "Voronoi_volume_A3": 15.7, "Bader_charge_e": 1.96}, "top_over_its_two_ends_eV": {"r²SCAN": [1.25, 1.81]}, "top_over_the_lowest_form_eV": {"r²SCAN": 2.62}}, {"hop": 2, "between_forms": ["one that isn't listed", "one that isn't listed"], "atoms_that_move_A": [["Rh", 2.28]], "Rh_at_the_top": {"height_A": -1.71, "neighbours_A": {"Rh": [2.53, 2.57, 2.59, 2.75, 2.81, 2.88, 2.97, 3.09], "Ta": [2.64], "O": [2.83]}, "next_atom_beyond_those_A": 3.51, "Voronoi_volume_A3": 17.2, "Bader_charge_e": -0.11, "moment_muB": 0.25}, "top_over_the_lowest_form_eV": {"r²SCAN": 2.62}}, {"hop": 3, "between_forms": ["one that isn't listed", "one that isn't listed"], "atoms_that_move_A": [["Rh", 2.26]], "Rh_at_the_top": {"height_A": -1.56, "neighbours_A": {"Ta": [2.47], "Rh": [2.51, 2.56, 2.67, 2.68, 2.92, 2.96], "O": [2.81, 3.0]}, "next_atom_beyond_those_A": 3.17, "Voronoi_volume_A3": 17.0, "Bader_charge_e": -0.08}, "top_over_the_lowest_form_eV": {"r²SCAN": 2.67}}, {"hop": 4, "between_forms": ["C", "D"], "atoms_that_move_A": [["Rh", 2.52], ["O", 1.17]], "Rh_at_the_top": {"height_A": -0.99, "neighbours_A": {"O": [2.02], "Ta": [2.42], "Rh": [2.45, 2.58, 2.72, 2.78]}, "next_atom_beyond_those_A": 3.08, "Voronoi_volume_A3": 16.9, "Bader_charge_e": 0.08}, "top_over_its_two_ends_eV": {"r²SCAN": [1.74, 1.55]}, "top_over_the_lowest_form_eV": {"r²SCAN": 2.68}}], "lowest_route_along_[-101]": {"hops_in_a_repeat": 24, "repeat_A": {"[-101]": 9.41, "[1-21]": 2.33}, "highest_hop": 4, "migration_barrier_eV": {"r²SCAN": 2.68, "PBEsol": 3.34, "RPBE": 2.93}}, "lowest_route_along_[1-21]": {"hops_in_a_repeat": 24, "repeat_A": {"[-101]": 9.41, "[1-21]": 2.33}, "highest_hop": 4, "migration_barrier_eV": {"r²SCAN": 2.68, "PBEsol": 3.34, "RPBE": 2.93}}}, {"defect": "Ta as an interstitial, or on a site beside an interstitial Rh atom", "searched": {"PET-MAD": {"starts": 314, "forms": 109, "paths": 205}, "r²SCAN": {"forms": 12, "paths": 5, "further_tops_looked_at": 11}}, "forms": [{"form": "A", "Ta": {"height_A": 1.17, "neighbours_A": {"O": [1.84, 1.95, 1.97, 2.22], "Rh": [2.31]}, "next_atom_beyond_those_A": 2.83, "Voronoi_volume_A3": 11.2, "from_the_nearest_Rh_site_A": 0.3, "Bader_charge_e": 2.52}, "Rh_atom_farthest_off_a_site": {"height_A": 1.0, "neighbours_A": {"O": [2.01, 2.03, 2.21]}, "next_atom_beyond_those_A": 2.45, "Voronoi_volume_A3": 12.8, "from_the_nearest_Rh_site_A": 2.25}, "Ta_to_that_A": 3.93, "host_atoms_well_off_their_sites": 3, "over_the_lowest_form_eV": {"r²SCAN": 0.0}}, {"form": "B", "Ta": {"height_A": 0.85, "neighbours_A": {"O": [1.89, 1.98, 2.26], "Rh": [2.35, 2.39]}, "next_atom_beyond_those_A": 2.8, "Voronoi_volume_A3": 12.5, "from_the_nearest_Rh_site_A": 2.19, "Bader_charge_e": 2.16}, "host_atoms_well_off_their_sites": 2, "over_the_lowest_form_eV": {"r²SCAN": 0.72}}, {"form": "C", "Ta": {"height_A": 0.88, "neighbours_A": {"O": [1.87, 1.96, 2.03, 2.17], "Rh": [2.32]}, "next_atom_beyond_those_A": 2.71, "Voronoi_volume_A3": 10.7, "from_the_nearest_Rh_site_A": 2.08, "Bader_charge_e": 2.38}, "host_atoms_well_off_their_sites": 1, "over_the_lowest_form_eV": {"r²SCAN": 1.36}}], "main_hops": [{"hop": 1, "between_forms": ["C", "B"], "atoms_that_move_A": [["Ta", 4.33], ["O", 1.01]], "Ta_at_the_top": {"height_A": 0.87, "neighbours_A": {"O": [1.86, 1.9]}, "next_atom_beyond_those_A": 2.26, "Voronoi_volume_A3": 13.1, "Bader_charge_e": 2.19}, "top_over_its_two_ends_eV": {"r²SCAN": [1.09, 1.72]}, "top_over_the_lowest_form_eV": {"r²SCAN": 2.45}}], "lowest_route_along_[-101]": {"hops_in_a_repeat": 5, "repeat_A": {"[-101]": 2.69, "[1-21]": 9.31}, "highest_hop": 1, "migration_barrier_eV": {"r²SCAN": 2.45, "PBEsol": 2.26, "RPBE": 2.39}}, "lowest_route_along_[1-21]": {"hops_in_a_repeat": 5, "repeat_A": {"[-101]": 2.69, "[1-21]": 9.31}, "highest_hop": 1, "migration_barrier_eV": {"r²SCAN": 2.45, "PBEsol": 2.26, "RPBE": 2.39}}}], "result": {"in the perfect crystal": {"carried_in_r²SCAN_by": "Ta in place of Rh, with one Rh vacancy", "activation_energy_eV": {"r²SCAN": 3.71, "PBEsol": 4.05, "RPBE": 3.45}}, "along [-101]": {"carried_in_r²SCAN_by": "Ta as an interstitial, or on a site beside an interstitial Rh atom", "activation_energy_eV": {"r²SCAN": 3.43, "PBEsol": 3.51, "RPBE": 3.55}}, "along [1-21]": {"carried_in_r²SCAN_by": "Ta as an interstitial, or on a site beside an interstitial Rh atom", "activation_energy_eV": {"r²SCAN": 3.43, "PBEsol": 3.51, "RPBE": 3.55}}, "segregation_energy_eV_negative_if_bound": {"r²SCAN": -2.46, "PBEsol": -2.27, "RPBE": -2.55}, "easiest_top_over_the_lowest_state_in_the_perfect_crystal_eV": {"r²SCAN": 0.96, "PBEsol": 1.24, "RPBE": 1.0}, "easiest_direction_less_the_perfect_crystal_eV": {"r²SCAN": -0.28, "PBEsol": -0.54, "RPBE": 0.1}, "agreement": "The methods disagree on the sign. In r²SCAN and PBEsol the activation energy is lower along the interface. In RPBE the activation energy is higher along the interface. They span 0.64 eV, or 119% of the largest.", "with_the_segregation_energy_counted": {"about": "That difference plus the segregation energy is the change in the activation energy of the flux of Ta, while it's dilute and in equilibrium with the perfect crystal. A strongly bound one soon fills its sites, and then gains less.", "easiest_direction_less_the_perfect_crystal_eV": {"r²SCAN": -2.75, "PBEsol": -2.82, "RPBE": -2.45}, "agreement": "The methods agree on the sign. In r²SCAN, PBEsol and RPBE that flux has a lower activation energy along the interface. They span 0.37 eV, or 13% of the largest."}, "log10_rates": {"about": "The common logarithm of (kT/h) exp(−E/kT), per second, with that activation energy as E. The prefactor is assumed, and entropies and correlation are left out, so it may be off by a few powers of ten.", "at_100_C": {"easiest direction": {"r²SCAN": -33.4, "PBEsol": -34.5, "RPBE": -35.1, "spread": 1.7}, "perfect crystal": {"r²SCAN": -37.2, "PBEsol": -41.8, "RPBE": -33.7, "spread": 8.1}}, "at_400_C": {"easiest direction": {"r²SCAN": -12.5, "PBEsol": -13.1, "RPBE": -13.4, "spread": 0.9}, "perfect crystal": {"r²SCAN": -14.6, "PBEsol": -17.2, "RPBE": -12.7, "spread": 4.5}}}}, "structures": {"of": "Ta as an interstitial, or on a site beside an interstitial Rh atom, at the interface, relaxed in r²SCAN", "cell_A": [[9.4058, 2.3273, 0.0], [-6.7184, 6.982, 0.0], [1.2485, 0.1723, 25.9086]], "interface_at_z_A": 12.95, "symbols": "Si Si Si Si O O O O O O O O Rh Rh Rh Rh Rh Rh Rh Rh Rh Rh Rh Rh Rh O O O O O O O O Si Si Si Si O O O O O O O O Si Si Si Si O O O O O O O O Si Si Si Si O O O O O O O O Si Si Si Si O O O O O O O O Rh Rh Rh Rh Rh Rh Rh Rh Rh Rh Rh Rh Rh Rh Rh Rh Rh Rh Rh Rh Rh Rh Rh Rh Rh Rh Rh Rh Rh Rh Rh Rh Rh Rh Rh Rh Rh Rh Rh Rh Rh Rh Rh Rh Rh Rh Rh Rh Rh Rh Rh Rh Rh Rh Rh Rh Rh Rh Rh Rh Rh Rh Rh Rh Rh Rh Rh Rh Rh Rh Rh Rh Rh Rh Rh Rh Rh Rh Rh Ta", "lowest_form_A": [[6.76, 2.8, 22.11], [3.54, 5.82, 22.06], [2.09, 1.31, 22.21], [-1.37, 5.14, 22.06], [6.55, 1.61, 23.21], [3.37, 4.38, 22.75], [-4.51, 6.91, 23.08], [-1.42, 3.8, 22.94], [-1.53, 6.42, 23.09], [1.36, 2.38, 23.24], [3.61, 6.9, 23.31], [6.4, 4.16, 22.87], [-2.98, 6.44, 24.56], [2.43, 1.87, 24.94], [1.06, 4.14, 24.84], [-0.33, 6.39, 24.82], [5.12, 1.81, 24.82], [3.71, 4.15, 24.73], [2.33, 6.46, 24.86], [1.05, 8.77, 24.84], [6.4, 4.16, 24.82], [5.03, 6.44, 24.83], [3.72, 8.83, 24.82], [-0.25, 1.8, 24.83], [-1.66, 4.07, 24.86], [5.48, 1.2, 14.6], [1.85, 3.98, 14.09], [9.42, 1.62, 14.02], [5.66, 5.96, 13.8], [0.46, 6.2, 14.24], [4.2, 3.11, 13.54], [-3.36, 6.14, 14.64], [8.0, 3.94, 14.06], [1.5, 5.24, 15.02], [4.52, 2.46, 14.96], [-3.4, 4.56, 15.04], [8.86, 2.81, 14.9], [5.47, 3.33, 15.93], [2.84, 6.02, 15.42], [0.66, 1.44, 15.59], [-1.7, 4.62, 15.41], [0.69, 4.79, 16.38], [3.25, 1.85, 15.74], [5.23, 6.44, 16.37], [7.98, 2.35, 16.16], [6.58, 2.61, 16.89], [3.7, 6.07, 16.78], [1.95, 1.47, 16.6], [-0.84, 4.59, 16.85], [-0.68, 8.14, 17.32], [3.52, 4.65, 17.52], [-4.75, 7.01, 17.32], [-1.13, 3.14, 17.45], [-1.36, 5.74, 17.85], [1.83, 2.58, 17.75], [3.14, 7.22, 17.74], [6.72, 3.52, 18.2], [-0.98, 7.16, 18.56], [2.58, 3.78, 18.52], [3.8, 8.53, 18.43], [7.36, 4.91, 18.67], [-2.2, 7.78, 19.4], [1.42, 4.67, 19.18], [9.3, 2.42, 19.04], [6.2, 5.95, 19.0], [0.33, 7.0, 19.48], [3.57, 3.23, 19.66], [4.78, 8.07, 19.61], [-1.08, 2.35, 19.94], [1.07, 5.8, 20.28], [4.37, 2.06, 20.41], [5.69, 6.9, 20.21], [9.12, 3.33, 20.37], [5.83, 2.59, 20.81], [2.39, 6.32, 21.02], [1.2, 1.31, 20.87], [-2.45, 5.28, 20.89], [0.09, 5.19, 21.38], [3.59, 1.64, 21.74], [4.91, 5.97, 21.24], [8.29, 2.64, 21.56], [-2.94, 5.53, 1.03], [2.5, 0.88, 1.03], [1.15, 3.22, 1.1], [-0.23, 5.52, 1.02], [-1.56, 7.85, 1.1], [3.81, 3.21, 1.02], [2.47, 5.53, 1.1], [1.15, 7.87, 1.03], [6.51, 3.22, 1.02], [5.13, 5.53, 1.03], [3.83, 7.87, 1.04], [-0.21, 0.86, 1.09], [-1.57, 3.21, 1.09], [-1.58, 4.74, 3.24], [-2.9, 7.07, 3.25], [2.47, 2.42, 3.22], [1.11, 4.76, 3.24], [-0.23, 7.07, 3.23], [5.16, 2.42, 3.24], [3.81, 4.74, 3.23], [2.46, 7.07, 3.26], [7.84, 2.41, 3.22], [6.5, 4.74, 3.24], [-4.26, 4.76, 3.21], [-5.6, 7.07, 3.23], [-0.22, 2.42, 3.24], [-0.24, 3.98, 5.41], [-1.58, 6.31, 5.42], [3.79, 1.65, 5.43], [2.45, 3.98, 5.42], [1.12, 6.31, 5.42], [6.48, 1.66, 5.42], [5.14, 3.98, 5.42], [3.8, 6.3, 5.42], [2.45, 8.64, 5.43], [7.83, 3.98, 5.42], [-2.93, 3.98, 5.41], [-4.27, 6.31, 5.41], [1.11, 1.65, 5.42], [1.09, 3.23, 7.6], [-0.24, 5.55, 7.59], [-1.6, 7.87, 7.62], [3.78, 3.22, 7.61], [2.44, 5.54, 7.63], [1.12, 7.87, 7.6], [6.47, 3.21, 7.61], [5.13, 5.55, 7.6], [3.78, 7.86, 7.61], [-0.25, 0.88, 7.62], [-1.59, 3.2, 7.59], [-2.95, 5.54, 7.58], [2.42, 0.89, 7.59], [2.41, 2.46, 9.78], [1.08, 4.78, 9.78], [-0.25, 7.1, 9.73], [5.12, 2.45, 9.75], [3.76, 4.77, 9.8], [2.43, 7.1, 9.85], [7.82, 2.43, 9.81], [6.46, 4.75, 9.81], [5.12, 7.11, 9.77], [-5.64, 7.1, 9.81], [-0.28, 2.44, 9.76], [-1.65, 4.73, 9.73], [-2.98, 7.14, 9.76], [3.77, 1.69, 11.93], [2.37, 4.06, 11.98], [1.07, 6.35, 11.96], [6.47, 1.66, 11.89], [5.14, 3.98, 11.9], [3.78, 6.35, 11.94], [2.46, 8.65, 12.01], [7.79, 3.96, 11.99], [-2.96, 3.98, 11.94], [-4.3, 6.37, 11.93], [1.1, 1.69, 11.92], [-0.3, 4.04, 11.86], [-1.64, 6.32, 11.82], [0.19, 2.86, 13.96], [-1.48, 6.42, 14.13]], "top_of_the_easiest_route_A": [[6.76, 2.8, 22.11], [3.54, 5.82, 22.06], [2.09, 1.31, 22.21], [-1.37, 5.14, 22.06], [6.55, 1.61, 23.21], [3.37, 4.38, 22.75], [-4.51, 6.91, 23.08], [-1.42, 3.8, 22.94], [-1.53, 6.42, 23.09], [1.36, 2.38, 23.24], [3.61, 6.9, 23.31], [6.4, 4.16, 22.87], [-2.98, 6.44, 24.56], [2.43, 1.87, 24.94], [1.06, 4.14, 24.84], [-0.33, 6.39, 24.82], [5.12, 1.81, 24.82], [3.71, 4.15, 24.73], [2.33, 6.46, 24.86], [1.05, 8.77, 24.84], [6.4, 4.16, 24.82], [5.03, 6.44, 24.83], [3.72, 8.83, 24.82], [-0.25, 1.8, 24.83], [-1.66, 4.07, 24.86], [4.54, 1.56, 13.84], [0.28, 4.72, 14.21], [9.49, 1.78, 14.03], [5.56, 5.82, 13.61], [-0.04, 7.36, 14.66], [3.49, 3.68, 14.92], [-3.9, 6.1, 14.16], [8.18, 4.13, 14.02], [0.56, 6.02, 15.22], [4.41, 2.4, 15.22], [-3.74, 4.59, 14.79], [9.1, 3.1, 14.86], [5.8, 2.96, 15.75], [2.22, 5.95, 15.33], [1.05, 1.61, 15.42], [-2.23, 4.82, 15.51], [0.14, 5.34, 16.61], [3.6, 1.45, 16.26], [4.72, 6.43, 16.0], [8.35, 2.6, 16.23], [6.87, 2.49, 16.86], [3.29, 6.04, 16.61], [2.03, 1.38, 16.7], [-1.35, 4.82, 16.93], [-0.3, 8.02, 17.39], [3.31, 4.65, 17.41], [-4.94, 6.91, 17.32], [-1.3, 3.31, 17.43], [-1.85, 5.91, 18.0], [1.8, 2.53, 17.81], [2.87, 7.19, 17.66], [6.72, 3.5, 18.11], [-1.06, 7.23, 18.58], [2.48, 3.81, 18.53], [3.63, 8.41, 18.42], [7.32, 4.88, 18.64], [-2.24, 8.08, 19.26], [1.3, 4.69, 19.16], [9.19, 2.3, 19.11], [6.12, 5.86, 19.03], [0.11, 6.94, 19.66], [3.5, 3.44, 19.71], [4.67, 7.93, 19.55], [-1.06, 2.32, 19.87], [1.01, 5.77, 20.32], [4.33, 2.24, 20.4], [5.68, 6.87, 20.2], [9.1, 3.3, 20.37], [5.81, 2.68, 20.81], [2.38, 6.28, 21.0], [1.19, 1.27, 20.86], [-2.45, 5.28, 20.86], [0.13, 5.11, 21.47], [3.57, 1.68, 21.7], [4.94, 5.99, 21.3], [8.29, 2.65, 21.59], [-2.89, 5.52, 1.04], [2.54, 0.87, 1.03], [1.18, 3.21, 1.1], [-0.19, 5.52, 1.02], [-1.52, 7.84, 1.1], [3.85, 3.2, 1.03], [2.51, 5.52, 1.1], [1.18, 7.87, 1.03], [6.55, 3.22, 1.03], [5.17, 5.53, 1.03], [3.87, 7.86, 1.05], [-0.16, 0.86, 1.09], [-1.53, 3.2, 1.09], [-1.5, 4.73, 3.25], [-2.83, 7.06, 3.25], [2.54, 2.41, 3.23], [1.2, 4.75, 3.24], [-0.15, 7.06, 3.23], [5.23, 2.4, 3.25], [3.89, 4.73, 3.24], [2.54, 7.06, 3.27], [7.91, 2.4, 3.23], [6.58, 4.73, 3.24], [-4.18, 4.75, 3.21], [-5.52, 7.06, 3.23], [-0.14, 2.41, 3.25], [-0.12, 3.97, 5.42], [-1.47, 6.29, 5.42], [3.91, 1.63, 5.44], [2.57, 3.96, 5.42], [1.23, 6.3, 5.42], [6.6, 1.64, 5.43], [5.26, 3.96, 5.42], [3.91, 6.3, 5.43], [2.57, 8.62, 5.44], [7.95, 3.96, 5.43], [-2.81, 3.96, 5.41], [-4.15, 6.28, 5.42], [1.23, 1.63, 5.43], [1.24, 3.2, 7.6], [-0.09, 5.54, 7.59], [-1.43, 7.85, 7.63], [3.94, 3.19, 7.61], [2.59, 5.52, 7.61], [1.26, 7.86, 7.62], [6.64, 3.19, 7.62], [5.31, 5.54, 7.56], [3.93, 7.84, 7.65], [-0.1, 0.87, 7.64], [-1.42, 3.19, 7.64], [-2.77, 5.52, 7.61], [2.58, 0.84, 7.6], [2.62, 2.34, 9.72], [1.25, 4.77, 9.73], [-0.07, 7.06, 9.8], [5.32, 2.43, 9.8], [4.03, 4.79, 9.68], [2.65, 7.06, 9.88], [8.02, 2.41, 9.85], [6.69, 4.74, 9.78], [5.32, 7.09, 9.78], [-5.44, 7.06, 9.85], [-0.06, 2.43, 9.85], [-1.43, 4.75, 9.81], [-2.76, 7.06, 9.79], [3.99, 1.66, 11.9], [2.73, 3.96, 11.68], [1.32, 6.31, 11.97], [6.68, 1.62, 11.96], [5.37, 3.96, 11.89], [4.0, 6.3, 12.01], [2.66, 8.65, 12.05], [8.04, 3.98, 12.04], [-2.72, 3.98, 11.92], [-4.1, 6.32, 12.03], [1.34, 1.73, 12.0], [-0.07, 3.99, 11.99], [-1.41, 6.3, 11.96], [-1.97, 6.68, 14.44], [2.06, 4.15, 13.83]]}, "notes_on_the_results": {"doubts": ["For Ta as an interstitial, or on a site beside an interstitial Rh atom, at the interface: the host can rebuild around it into a structure that is 0.13 eV lower in r²SCAN, at the relaxations' settings. That was set aside, so its forms here are only metastable, and a route through rebuilt ones might have a lower top."]}, "run_times": ["search for forms and paths on the learned potential PET-MAD, 29 runs (107 to 161 atoms): 1 to 3,156 s each on 8 vCPUs (AMD EPYC, AMD EPYC 9755, Intel Xeon).", "search for forms and paths on the learned potential PET-MAD, 6 runs (159 to 161 atoms): 2 to 10,013 s each on 16 vCPUs (AMD EPYC, AMD EPYC 9755, Intel Xeon 6975P-C).", "force constants on the learned potential PET-MAD, from which DFT's optimiser starts, 23 runs (159 to 161 atoms): 50 to 324 s each on 8 vCPUs (AMD EPYC, AMD EPYC 9755, Intel Xeon).", "r²SCAN relaxations of forms, paths and saddles in the DFT code, 31 runs (159 to 161 atoms): 21 to 310 s each on one H100.", "r²SCAN single point, with a search for lower electronic states, in the DFT code, 23 runs (107 to 161 atoms): 40 to 107 s each on one H100.", "PBEsol stresses of the perfect crystal, for its lattice, in the DFT code (1 atoms): 6 s on 16 vCPUs (AMD EPYC).", "PBEsol single point, with a search for lower electronic states, in the DFT code, 12 runs (107 to 161 atoms): 22 to 38 s each on one H100.", "RPBE stresses of the perfect crystal, for its lattice, in the DFT code (1 atoms): 5 s on 16 vCPUs (AMD EPYC).", "RPBE single point, with a search for lower electronic states, in the DFT code, 11 runs (107 to 161 atoms): 24 to 59 s each on one H100.", "RPBE single point, with a search for lower electronic states, in the DFT code (160 atoms): 27 s on one H200.", "r²SCAN relaxations of forms, paths and saddles in the DFT code, 8 runs (107 to 108 atoms): 399 to 1,127 s each on 8 vCPUs (AMD EPYC 9755, Intel Xeon 6975P-C).", "r²SCAN single point, with a search for lower electronic states, in the DFT code (108 atoms): 37 s on one H200."]}